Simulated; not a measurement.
{"formula": "Ti3Zn2O", "space_group": "P4_132", "property": "phonon-limited electrical resistivity", "method": {"name": "An attempt at harmonic phonons and their coupling to the electrons by linear response in r²SCAN, without spin–orbit coupling, and then at the Boltzmann equation, whose result our own script scales to the converged plasma energy", "program": "dft", "known_error": "In our tests it gave 0.35 to 1.6 times the measured resistivities of 37 compounds, and typically 0.85 times."}, "notes": ["Spin fluctuations are left out, and if they are strong here they would add to the resistivity."], "caution": "Some of these results are doubtful; see the notes after them.", "structure": {"cell": {"a": 6.808}, "sites": [["Ti", "12d", 0.125, 0.2084, 0.4584], ["Zn", "8c", 0.0717, 0.0717, 0.0717], ["O", "4a", 0.375, 0.375, 0.375]], "relaxed_in": "r²SCAN", "starting_structure": "a calculated one from the Alexandria database"}, "values": {"resistivity_300K_microohm_cm": null}, "ground_state": {"method": "r²SCAN", "program": "dft", "energy_above_hull_meV_per_atom": 0, "magnetic_order": "ferromagnetic", "kind_of_order_is_decided_in_this_method": false}, "notes_on_the_results": {"notes": ["No value is given. The ground state has moments, which a run in PBEsol didn't keep, and this calculation is of the crystal without them.", "The run's numbers follow all the same. They may be far off.", "The DFT code relaxed the crystal again in r²SCAN, where its volume is 0.4% smaller. Linear response gave its harmonic phonons and their coupling to the electrons, on a mesh that stands for a supercell 12 Å wide. The electrons' smearing of 0.4 eV, with which the phonons were calculated, can hide a weak charge-density wave. For the sums over the Fermi surface, the phonons and their coupling were interpolated onto a much denser mesh.", "By the Boltzmann equation, phonons give a perfect crystal 115 μΩ cm at 300 K.", "Carriers, in r²SCAN: a plasma energy of 2.07 eV, 0.99 states per eV per atom at the Fermi level, and a root mean square speed of 0.15 × 10⁶ m/s. The density of states is averaged over much less than 0.1 eV, and a mean over that range differs from it.", "Scattering: λ = 0.53, and λ_tr = 0.55 with each collision counted by how much it turns the current. Half of λ_tr comes from phonons under 22.4 meV. The lifetime, by Drude's formula, is 9.89 fs.", "In μΩ cm, the resistivity is 1207 λ_tr over the square of the plasma energy in eV, times 0.91 for how fully 300 K excites the phonons, and times 0.83 for the rest: the current favours the states that scatter least, and the bands change within kT of the Fermi level. With only the temperature and the phonons' excitation changed, as in Ziman's formula, it rises by 0.395% per K at 300 K, and falls to 12.4 μΩ cm at 77 K, where that formula errs high. Half of the resistivity at 77 K comes from phonons under 19.8 meV.", "The mean free path, weighted by the current, is 1.71 nm. That is so short that a real crystal's resistivity would begin to saturate, below this value. A square wire 8 nm wide along an edge of the cubic cell would have 136 μΩ cm, if its walls scatter every electron diffusely. Wires in other directions may differ: in our two tests on cubic metals, they gave up to 7% more in NiAl, and about twice as much in ReO₃.", "By Drude's formula, the resistivity is scaled from the plasma energy on the Fermi surface's mesh to the converged one. The mean free path isn't scaled, and its change with the mesh isn't given. With an eighth of the points on the mesh for the Fermi surface, the resistivity comes out within 1%, and the wire's differs by under 1%. The density of states on the mesh for the Fermi surface is 7% above the converged one, so λ is probably about as much too high. The figure that is given for the states at the Fermi level is the converged one, and not the mesh's. There were 2 runs, in which the phonons' mesh, the k-points and the Fermi surface's mesh stood for supercells of the following widths. At 12, 35 and 94 Å, the Fermi surface wasn't well resolved, and λ was 0.53. The run at 12, 35 and 141 Å gave this result. The phonons' own mesh wasn't refined. At q = (0.5, 0, 0) and q = (0.5, 0.5, 0.5) in the reciprocal axes of the cell that is given, where a distortion would double the primitive cell, the phonons are merely interpolated, so an instability there could be missed.", "The remaining notes are on the crystal's structure and ground state.", "The magnetic order is undecided, since the lowest states are too close to rank with confidence. DFT often gives a metal weak moments that the real one lacks, so this one's may not be real."]}, "run_times": {"this_property": ["r²SCAN single point, 2 runs (24 atoms): 13 s (32 k-points) and 48 s (250 k-points) on 4 vCPUs (Intel Xeon).", "r²SCAN relaxation (24 atoms, 128 k-points, 5 steps): 24 s on 16 vCPUs (Intel Xeon).", "r²SCAN DFPT electron–phonon coupling with its ground state, Boltzmann resistivity and Eliashberg equations, 2 runs (24 atoms, 108 k-points, 4-point q-mesh): 81 min (2,048-point fine k- and q-mesh) and 1.7 h (6,912-point fine k- and q-mesh) on 60 vCPUs (Intel Xeon).", "Together these used 184 vCPU-hours."]}}